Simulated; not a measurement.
{"formula": "Sr2Mg2Al15", "space_group": "R-3m", "property": "Bader charges", "method": {"name": "r²SCAN, with Bader's analysis of the density", "program": "our DFT code", "known_error": "In our tests on over 100 crystals, our DFT code's and VASP's mean charges of an element differed by 0.01 e in the median, and by about 0.3 e at most, in perchlorates, where our DFT code's match a calculation with all the electrons."}, "notes": ["Sites are numbered by element in the order of the structure's list, and are given only where an element's atoms differ by 0.05 e or more.", "A Bader charge is not an oxidation state: in a salt it's usually smaller, and in an alloy it also counts how the atoms share the space.", "Our own script averages the atoms' charges, and gives any maximum of the density on a bond between two like atoms of a non-metal or metalloid to those atoms.", "Electrons between the atoms, as in an electride, count as an atom's unless the density has a maximum there."], "structure": {"cell": {"a": 9.546, "c": 14.017}, "sites": [["Sr", "6c", 0, 0, 0.3464], ["Mg", "6c", 0, 0, 0.1023], ["Al", "9d", 0.5, 0, 0.5], ["Al", "18f", 0.29, 0, 0], ["Al", "18h", 0.1655, 0.8345, 0.4859]], "relaxed_in": "r²SCAN", "starting_structure": "a calculated one from the Alexandria database"}, "values": {"mean_charges_e": {"Sr": 1.3, "Mg": 1.52, "Al": -0.37}, "charges_of_unlike_sites_e": {"Al1": -0.54, "Al2": -0.35, "Al3": -0.31}, "mean_basin_volumes_Å3": {"Sr": 19.3, "Mg": 6.5, "Al": 21.1}, "electrons_outside_the_atoms_per_formula_unit": 0.05}, "ground_state": {"method": "r²SCAN", "program": "our DFT code", "energy_above_hull_meV_per_atom": 27, "magnetic_order": "none"}, "notes_on_the_results": {"notes": ["The density has maxima away from the nuclei, whose 0.05 electrons per formula unit belong to no atom."]}, "run_times": {"this_property": ["Our DFT code, r²SCAN single point with Bader charges (19 atoms, 7×7×7 k-mesh): 11 s on 16 vCPUs (AMD EPYC)."]}}